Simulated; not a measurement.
{"formula": "LiH", "space_group": "Fm-3m", "property": "the optical frequencies, with the atoms that move in each", "method": {"name": "lattice dynamics at Γ, starting from the crystal as relaxed in vdW-DF-cx", "program": "VASP 6.6.1", "run_in": "vdW-DF-cx", "as_run": ["VASP calculated the vibrations at Γ from displacements in vdW-DF-cx, for the relaxed crystal."], "in_general": "The harmonic frequencies at the zone centre of the primitive cell are calculated in the ground state's own method and magnetic order, for a metal or an insulator. They leave out the longitudinal shift, anharmonicity and the rest of the zone, so they can't show that a crystal is stable. Against 15 or more crystals' measurements, r²SCAN's and HSE06's highest frequency was typically 2 or 3% off, more if soft. Our DFT code gives the force constants, or VASP the forces on displaced atoms, from which our own scripts take them. The scripts impose the crystal's symmetry and the acoustic sum rule, and find the modes."}, "notes": ["VASP calculated the vibrations at Γ from displacements in vdW-DF-cx, for the relaxed crystal."], "structure": {"cell": {"a": 4.042}, "sites": [["Li", "4a", 0, 0, 0], ["H", "4b", 0.5, 0.5, 0.5]], "relaxed_in": "vdW-DF-cx", "starting_structure": "a measured one, of the deuterated compound, from the Crystallography Open Database"}, "values": {"lowest_optical_vibration_at_Γ_in_cm⁻¹": 599, "highest_vibration_at_Γ_without_the_longitudinal_shift_in_cm⁻¹": 599}, "notes_on_the_results": {"notes": ["Optical vibrations at Γ in cm⁻¹: 599 (×3). Its kinetic energy is 87% H and 13% Li. In a polar crystal these are the transverse frequencies.", "Each element's frequency in cm⁻¹, if one of its atoms moved in every primitive cell, all in step, with the other atoms held, as a root mean square over sites and directions: Li 213 and H 560. That leaves out the forces between an atom and its own copies, the nearest 2.9 Å away, so an atom that moved alone could be far faster. The root mean square of all the frequencies at Γ, with the three acoustic ones as zero, is 424 cm⁻¹."]}, "run_times": {"this_calculation": ["VASP, vdW-DF-cx forces in one displaced cell for Γ phonons, 2 runs (2 atoms, 8×8×8 k-mesh): 6 to 10 s each on 16 vCPUs (AMD EPYC)."]}}